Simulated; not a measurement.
{"formula": "TlZnGaO4", "space_group": "R3m", "property": "spin–orbit splittings at the band edges", "method": {"name": "r²SCAN with spin–orbit coupling", "program": "dft", "known_error": "In our tests on 11 semiconductors with no atom heavier than tellurium, r²SCAN's split-off energies were typically 5% under the measured ones (in Carrier and Wei, arXiv:cond-mat/0403409), while its gaps are usually too narrow, and its spin splittings have had only one test against measurement (Sakano et al., arXiv:1205.3005)."}, "notes": ["The bands, and so the gap, were made self-consistent with spin–orbit coupling, with no atom moved.", "The remaining notes are on the crystal's structure and ground state.", "The gap of an oxide of Zn, Cd, In or tetravalent Sn in r²SCAN is often half the real one."], "values": {"r²SCAN_gap_without_the_coupling_eV": 0.86, "r²SCAN_gap_with_the_coupling_eV": 0.84, "valence_top_at": "Γ", "conduction_bottom_at": "Γ", "valence_spin_splitting_meV": 0, "valence_spin_splitting_coefficient_α_eV_Å": "under 0.05", "conduction_spin_splitting_meV": 0, "conduction_spin_splitting_coefficient_α_eV_Å": "under 0.05"}, "structure": {"cell": {"a": 3.379, "c": 25.946}, "sites": [["Tl", "3a", 0, 0, 0], ["Zn", "3a", 0, 0, 0.2136], ["Ga", "3a", 0, 0, 0.7861], ["O", "3a", 0, 0, 0.1211], ["O", "3a", 0, 0, 0.2897], ["O", "3a", 0, 0, 0.7117], ["O", "3a", 0, 0, 0.8613]], "relaxed_in": "r²SCAN", "starting_structure": "a calculated one, made by putting other elements into a structure from the Materials Project or the Crystallography Open Database and relaxing it with the learned potential PET-OMat"}, "ground_state": {"method": "r²SCAN", "program": "dft", "energy_above_hull_meV_per_atom": 41, "magnetic_order": "none"}, "notes_on_the_results": {"notes": ["Without the coupling, neither edge is a threefold level that lies clear of the other bands, so no split-off energy is given.", "Spins at the valence edge: the band's two branches lie within 1 meV of each other. Near Γ they have no splitting that is linear in k, or one with a coefficient under 0.05 eV Å. The fit gives about 0.026, which is too small to be resolved here.", "Spins at the conduction edge: the band's two branches lie within 1 meV of each other. Near Γ they have no splitting that is linear in k, or one with a coefficient under 0.05 eV Å. The fit gives about 0.047, which is too small to be resolved here."]}, "run_times": {"this_property": ["r²SCAN+SOC single point with band energies (7 atoms, 200 k-points, with a search for the band edges over many further k-points): 14 s on 16 vCPUs (Intel Xeon)."]}}